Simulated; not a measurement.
{"series": "Mn on Si's site in different crystals, at a charge of −2, as a scatterer of heat", "what_changes": "the host, in order of its own conductivity", "about": "These values are gathered from the members' own records, and the series may have further members that aren't given here. A pair of members is compared in the methods that have both. The methods disagree on it if two put it in opposite orders, each by more than any stated margin, and it's otherwise too close to tell if one is within that margin. Signs are counted likewise. A percentage is null where the mean size is within the margin. Agreement between methods doesn't show that they're right.", "quantities": [{"quantity": "the thermal resistivity that 1e20 defects per cm³ add at 300 K, in m K/kW", "methods_and_checks": ["Each value is from VASP's force constants in that method, our T-matrix for one defect, and phono3py's Boltzmann equation, with our own sum over the three lowest branches. HSE06 and PBEsol take part of their force constants from r²SCAN, so the three aren't independent. Scattering by free carriers is left out, and for dopants that give them the measured added resistivity is typically four times r²SCAN's. For other impurities r²SCAN's is typically off by a factor of 1.6, either way. Both missed our pass mark of 1.5. Defects nearly always lower the conductivity, so the tally of signs says little here."], "members": [{"member": "β-Si3N4", "note": "Our conductivity of pure β-Si3N4 is 1.5 to 2 times the measured one.", "r²SCAN": 8.11, "HSE06": 8.07, "PBEsol": 9.47}, {"member": "4H-SiC", "note": "It's at 2a (0, 0, 0).", "r²SCAN": 2.66, "HSE06": 2.63, "PBEsol": 2.87}], "agreement": {"all methods": {"on_each_member's_sign": {"agree": 2, "disagree": 0}, "on_each_pair's_order": {"agree": 1, "disagree": 0}}, "HSE06 against r²SCAN": {"on_each_member's_sign": {"agree": 2, "disagree": 0}, "on_each_pair's_order": {"agree": 1, "disagree": 0}, "mean_difference": -0.035, "mean_absolute_difference_as_percent_of_the_mean_size": 0.6, "mean_absolute_difference_in_changes_between_members_as_percent_of_their_mean_size": 0.2}, "PBEsol against r²SCAN": {"on_each_member's_sign": {"agree": 2, "disagree": 0}, "on_each_pair's_order": {"agree": 1, "disagree": 0}, "mean_difference": 0.785, "mean_absolute_difference_as_percent_of_the_mean_size": 14.6, "mean_absolute_difference_in_changes_between_members_as_percent_of_their_mean_size": 21.1}}}, {"quantity": "the fall in the conductivity, as a mean over directions, at 300 K with 1e20 defects per cm³, in per cent", "methods_and_checks": ["Each value is from VASP's force constants in that method, our T-matrix for one defect, and phono3py's Boltzmann equation, with our own sum over the three lowest branches. HSE06 and PBEsol take part of their force constants from r²SCAN, so the three aren't independent. Scattering by free carriers is left out, and for dopants that give them the measured added resistivity is typically four times r²SCAN's. For other impurities r²SCAN's is typically off by a factor of 1.6, either way. Both missed our pass mark of 1.5. Defects nearly always lower the conductivity, so the tally of signs says little here."], "members": [{"member": "β-Si3N4", "note": "Our conductivity of pure β-Si3N4 is 1.5 to 2 times the measured one.", "r²SCAN": 62.8, "HSE06": 62.6, "PBEsol": 61.0}, {"member": "4H-SiC", "note": "It's at 2a (0, 0, 0).", "r²SCAN": 52.3, "HSE06": 54.4, "PBEsol": 54.4}], "agreement": {"margin": 1.0, "all methods": {"on_each_member's_sign": {"agree": 2, "disagree": 0}, "on_each_pair's_order": {"agree": 1, "disagree": 0}}, "HSE06 against r²SCAN": {"on_each_member's_sign": {"agree": 2, "disagree": 0}, "on_each_pair's_order": {"agree": 1, "disagree": 0}, "mean_difference": 0.95, "mean_absolute_difference_as_percent_of_the_mean_size": 2.0, "mean_absolute_difference_in_changes_between_members_as_percent_of_their_mean_size": 21.9}, "PBEsol against r²SCAN": {"on_each_member's_sign": {"agree": 2, "disagree": 0}, "on_each_pair's_order": {"agree": 1, "disagree": 0}, "mean_difference": 0.15, "mean_absolute_difference_as_percent_of_the_mean_size": 3.4, "mean_absolute_difference_in_changes_between_members_as_percent_of_their_mean_size": 37.1}}}, {"quantity": "the guest's mean stiffness against being moved alone, as a change in per cent from that of the atom that it replaces", "methods_and_checks": ["Each value is from VASP's force constants in that method, our T-matrix for one defect, and phono3py's Boltzmann equation, with our own sum over the three lowest branches. HSE06 and PBEsol take part of their force constants from r²SCAN, so the three aren't independent. Scattering by free carriers is left out, and for dopants that give them the measured added resistivity is typically four times r²SCAN's. For other impurities r²SCAN's is typically off by a factor of 1.6, either way. Both missed our pass mark of 1.5."], "members": [{"member": "β-Si3N4", "note": "Our conductivity of pure β-Si3N4 is 1.5 to 2 times the measured one.", "r²SCAN": -53.0, "HSE06": -53.0, "PBEsol": -54.0}, {"member": "4H-SiC", "note": "It's at 2a (0, 0, 0).", "r²SCAN": -43.0, "HSE06": -44.0, "PBEsol": -42.0}], "agreement": {"margin": 2.0, "all methods": {"on_each_member's_sign": {"agree": 2, "disagree": 0}, "on_each_pair's_order": {"agree": 1, "disagree": 0}}, "HSE06 against r²SCAN": {"on_each_member's_sign": {"agree": 2, "disagree": 0}, "on_each_pair's_order": {"agree": 1, "disagree": 0}, "mean_difference": -0.5, "mean_absolute_difference_as_percent_of_the_mean_size": 1.0, "mean_absolute_difference_in_changes_between_members_as_percent_of_their_mean_size": 10.0}, "PBEsol against r²SCAN": {"on_each_member's_sign": {"agree": 2, "disagree": 0}, "on_each_pair's_order": {"agree": 1, "disagree": 0}, "mean_difference": 0.0, "mean_absolute_difference_as_percent_of_the_mean_size": 2.1, "mean_absolute_difference_in_changes_between_members_as_percent_of_their_mean_size": 20.0}}}]}